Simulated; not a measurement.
{"formula": "TlBiF6", "space_group": "P-31c", "property": "relaxed structure and formation energy", "method": {"name": "r²SCAN", "program": "dft", "known_error": "On oxides and halides in our tests, it missed measured formation enthalpies by 0.07 eV per atom and volumes by 1% on average. Its competing phases and elements may have used any of our builds. Put on one zero, their energies agreed within 0.13 meV per atom in nine of ten, but about one magnetic run in fifty ended in another state."}, "notes": ["A learned potential took the relaxation's first steps, and DFT finished it. No distortion of lower symmetry was looked for, except any that an order of spins or orbitals brings, so the crystal may be unstable against one.", "The values with spin–orbit coupling rest on a further run, with no atom moved. All the others leave it out. In our tests on four compounds of Pb, formation energies lay 0.12 eV per atom below measured enthalpies on average without the coupling, and 0.03 below with it.", "The hull is built from a list of measured and predicted phases of these elements, in the same method. Most of those were relaxed by a learned potential and then loosely by DFT, which in a few left the potential's cell as it was.", "Without spin–orbit coupling, which lowers free atoms of Tl, Pb, Bi and Po, the cohesive energy is too high.", "The formation energy is relative to hcp Tl, rhombohedral Bi and F₂ molecules.", "The gap of a halide in r²SCAN is typically 25 to 35% too narrow, by our tests.", "With spin–orbit coupling a gap in r²SCAN is usually too narrow, so it needn't be nearer the real one than the gap without."], "values": {"formation_energy_eV_per_atom": -2.241, "energy_above_hull_meV_per_atom": 77, "cohesive_energy_eV_per_atom": 3.45, "band_gap_eV": 2.99, "gap_is_direct": false, "least_direct_gap_eV": 3.19, "density_g_per_cm3": 6.34, "volume_Å3_per_atom": 17.27, "magnetic_order": "none", "formation_energy_with_spin_orbit_eV_per_atom": -2.147, "band_gap_with_spin_orbit_eV": 2.83, "least_direct_gap_with_spin_orbit_eV": 3.04, "dimensions_of_bonding": 3, "is_polar": false, "nearest_neighbours_Å": {"Tl–F": 2.17, "Bi–F": 2.26}, "neighbours": {"Tl": "6 F at 2.17 Å [TlF₆ octahedron]", "Bi": "6 F at 2.26 Å [BiF₆ octahedron, angles 87 to 97°]", "F": "1 Tl at 2.17 Å and 1 Bi at 2.26 Å (Tl–F–Bi 138°)"}, "lowest_mixture_of_other_formulas": [{"formula": "BiF3", "space_group": "Pnma", "share_of_atoms": 0.5, "formation_energy_eV_per_atom": -2.612, "structure_is_from": "the Materials Project"}, {"formula": "TlF3", "space_group": "Pnma", "share_of_atoms": 0.5, "formation_energy_eV_per_atom": -2.006, "structure_is_from": "the Materials Project"}], "energy_above_that_mixture_meV_per_atom": 68}, "structure": {"cell": {"a": 5.456, "c": 10.717}, "sites": [["Tl", "2b", 0, 0, 0], ["Bi", "2c", "1/3", "2/3", 0.25], ["F", "12i", 0.0151, 0.3241, 0.1227]], "relaxed_in": "r²SCAN", "before_relaxation": {"source": "a calculated one from the Alexandria database", "space_group": "P-31c", "cell": {"a": 5.635, "c": 10.683}, "sites": [["Tl", "2b", 0, 0, 0], ["Bi", "2c", "1/3", "2/3", 0.25], ["F", "12i", 0.0263, 0.3267, 0.1228]]}}, "notes_on_the_results": {"notes": ["Through its 6 F, Tl shares corners with 6 Bi. Through its 6 F, Bi shares corners with 6 Tl.", "The crystal lies 77 meV per atom above another structure of this formula, one from our own calculations in space group Pmn2_1. That structure has a formation energy of −2.318 eV per atom and 13.2 Å³ per atom, and is listed with 16 atoms in its primitive cell. On its own mesh of k-points, that structure's gap is 2.8 eV in r²SCAN.", "No moments survive from a start with parallel spins.", "The band gap is indirect, from M to a point near k = (0.66, −0.33, 0.43). The least direct gap lies at a point near k = (0.64, −0.29, 0.35). Here k is in the reciprocal axes of the conventional cell."]}, "run_times": {"relaxation_and_ground_state": ["The learned potential PET-MAD, first guess at the structure, which DFT may not use (16 atoms): 14 s on 4 vCPUs (AMD EPYC).", "r²SCAN single point, 3 runs (16 atoms): from 8 s (32 k-points) to 14 s (48 k-points, spin-polarised) on 4 vCPUs (Intel Xeon), summing to 34 s.", "r²SCAN relaxation (16 atoms, 48 k-points, 7 steps): 20 s on 4 vCPUs (Intel Xeon).", "r²SCAN single point with band energies, 3 runs (16 atoms, 48 k-points): from 15 s (bands at 36 k-points) to 26 s (bands at 42 k-points) on 4 vCPUs (Intel Xeon), summing to 56 s.", "r²SCAN+SOC single point with band energies, 2 runs (16 atoms, 32 k-points): 10 s (with a search for the band edges over many further k-points) and 15 s (bands at 11 k-points) on 16 vCPUs (Intel Xeon).", "Together these used 15 vCPU-minutes."]}}